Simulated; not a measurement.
{"film": "amorphous In–Ga oxide (In:Ga = 1:5)", "defect": "one added H", "method": "Plane-wave PAW DFT in VASP 6.6.1, with the potentials In_d, Ga_d_GW, Zn, O and H, at 450 eV, in a periodic amorphous cell of about 72 metal atoms, made self-consistent at the one k-point (¼, ¼, ¼). Each run begins with a rough one in PBEsol, which in a charged cell gives a BRMIX warning, as it starts from neutral atoms. Every run is a single point at a structure that r²SCAN relaxed in our DFT code, in a cell that a learned potential had quenched. A defect's structure is a minimum from a search about one site. It needn't be the lowest there, nor its charge the stable one. The cell has one defect for about 100 O, and a uniform background cancels any charge. Its O are matched to the perfect film's by the least movement, which also names any vacant site, and a distance from the defect is from the nearest of that site and its H. The O K edge is the absorption of X-rays by one O's 1s electron, in the dipole approximation, as the mean of three polarisations. The cell is made self-consistent, without spin, with a whole 1s electron or half of one taken from that O and from the cell, in the meta-GGA r²SCAN or LAK. With that density held, the empty levels are found at four special k-points. A line's energy is its level, plus the cost in total energy of the whole hole in the same functional, plus one constant for each method, which puts crystalline ZnO's highest peak at 537.6 eV, the median of seven published spectra, which span 1.1 eV. Lines are Gaussians, 1 eV wide at half height, and there are no vibrations or excitations of a second electron. Everything is for 528 to 548 eV. The edge is where the cross-section first reaches 0.25 Mb, the mean energy is weighted by it, and a peak is a maximum that stands out by 3% of the highest. An initial-state shift is the depth of r²SCAN's 1s level with no hole, less the mean in the perfect cell. For that, the levels of the half of the atoms that lie furthest from the defect are aligned with the perfect cell's. The O is the hydroxyl's, or at a vacancy the one within 4 Å whose level the vacancy changes most, up or down. It's compared with the O at the same site of the perfect film. A film's spectrum would be the mean over all its O. The initial-state shifts aren't corrected for the charged defect's periodic images or background. In, Ga and Zn count as bonded to O within 2.65, 2.35 and 2.5 Å, and to H within 2.45, 2.2 and 2.25, and H to O within 1.3.", "film's_making": "The film is modelled by 8 cubic, periodic and stoichiometric cells of 180 atoms, with no surface and no hydrogen of their own. A learned potential cooled each from a melt, at 10 K/ps from 1,900 to 700 K, at no pressure. r²SCAN relaxed the cells to zero pressure, though a cube keeps a shear stress of about 1 GPa, and aged them: it put a vacancy (neutral, and +2) or a proton at each O, or a hydride beside each metal atom, relaxed, undid that and relaxed again, and kept any form that was over 0.04 eV lower with no O–O or metal–metal bond. A wider search can still find lower ones. A sputtered or ALD film isn't made so, and its structure may differ.", "known_errors": "At three sites in r²SCAN with a whole hole, a 3×3×3 mesh in place of the four k-points changed the cross-section by 1% on average, and moved the edge and peaks by at most 0.1 eV, though a faint peak can come or go. No larger cell was tried, and no second code has repeated a spectrum.", "lab_check": "Six measured peaks of crystalline β-Ga₂O₃, In₂O₃ and Mg(OH)₂ were compared with our nearest ones. On the scale that we had fixed beforehand, from the highest peaks of ZnO and MgO, r²SCAN's with a whole hole were 1.0 eV off on average, or 30% of the peaks' spacing, which misses our bar of 15%. That matched different peaks of MgO, so after seeing the spectra we set the scale here on ZnO alone. On it the miss is 0.5 eV (15%) with a whole hole in either functional, which is no fresh test. Half a hole does as well on the oxides, but gives no separate first peak in the hydroxide. The heights weren't checked, and we found no measured spectrum of a film like these or of a defect.", "series": "O K edges: added H atoms in amorphous In–Ga oxide (In:Ga = 1:5)", "cell": {"name": "cell 2, site 98", "atoms_with_no_defect": "In12 Ga60 O108", "side_Å": 12.98, "film's_density_g/cm³": 5.5}, "charge": "+1", "hydrogen_is": "a hydroxyl", "atoms_within_4_Å_of_the_defect_or_described_below,_by_their_numbers_in_this_cell,_xyz_in_Å": "H 180: 0.00 0.00 0.00; O 77: -0.21 0.61 0.74; O 75: 0.52 -1.14 -1.26; Ga 36: 0.93 0.21 2.12; Ga 21: -0.10 0.02 -2.55; Ga 62: -1.79 1.90 0.42; Ga 67: -0.64 -2.52 -0.66; O 110: 0.61 -2.53 0.73; O 76: 2.39 -0.46 1.24; O 98: -2.71 0.24 0.28; O 120: -1.21 1.52 -2.11; Ga 26: 2.22 -1.82 -0.30; O 94: 1.34 1.44 -2.31; O 105: -0.39 3.12 -0.10; O 113: 2.46 2.27 0.25; O 72: -1.81 -1.05 -2.64; O 79: -2.46 -2.33 -0.48; Ga 66: -3.12 -0.69 -1.34; Ga 45: 0.87 3.11 1.27; Ga 42: 0.25 2.93 -1.87; O 107: 0.21 -1.01 3.34; O 169: 1.35 1.91 2.65; Ga 61: 3.21 1.18 -1.09; O 78: 3.33 -0.68 -1.35; Ga 70: 0.20 -2.70 2.50; O 134: -1.69 2.47 2.24", "about_this_form": ["A wider search in r²SCAN has since found a lower form at this site and charge."], "O": "atom 77", "is": "a hydroxyl's O", "neighbours_(and_how_many_O_each_metal_has)": "Ga at 1.83 Å (4 O), Ga at 2.07 Å (5 O); H at 0.983 Å", "from_the_defect_Å": 0.98, "in_the_perfect_film": "Ga at 1.81 Å (4 O), Ga at 1.96 Å (5 O), Ga at 1.98 Å (5 O)", "moved_from_there_Å": 0.43, "initial-state_shift_in_r²SCAN_eV": 0.38, "of_which_the_change_from_the_perfect_film_eV": 1.08, "absorption_in_the_perfect_film": {"cross-section_in_Mb_at_every_0.5_eV_from_528_eV": {"r²SCAN, whole hole": "0.00 0.00 0.00 0.00 0.00 0.01 0.04 0.13 0.28 0.51 0.74 0.91 0.87 0.66 0.53 0.55 0.59 0.59 0.58 0.62 0.75 0.85 0.82 0.84 0.91 0.96 0.91 0.77 0.58 0.45 0.45 0.48 0.46 0.41 0.36 0.35 0.33 0.31 0.32 0.34 0.34", "r²SCAN, half a hole": "0.00 0.00 0.00 0.00 0.01 0.02 0.06 0.13 0.25 0.38 0.59 0.89 0.93 0.74 0.66 0.61 0.60 0.59 0.57 0.64 0.76 0.83 0.85 0.86 0.95 1.11 1.26 1.17 0.88 0.70 0.64 0.59 0.56 0.51 0.49 0.44 0.39 0.39 0.40 0.40 0.40", "LAK, whole hole": "0.00 0.00 0.00 0.00 0.00 0.01 0.06 0.15 0.30 0.50 0.72 0.88 0.83 0.63 0.50 0.53 0.58 0.59 0.56 0.58 0.72 0.83 0.80 0.80 0.86 0.89 0.86 0.76 0.60 0.47 0.45 0.47 0.46 0.41 0.35 0.34 0.33 0.31 0.32 0.33 0.33"}, "peaks_in_eV_(and_Mb)": {"r²SCAN, whole hole": "533.7 (0.92), 538.5 (0.85), 540.5 (0.96), 543.5 (0.48)", "r²SCAN, half a hole": "533.8 (0.96), 541.1 (1.26)", "LAK, whole hole": "533.6 (0.89), 536.3 (0.59), 538.5 (0.83), 540.5 (0.89)"}, "edge_eV": {"r²SCAN, whole hole": 531.92, "r²SCAN, half a hole": 532.02, "LAK, whole hole": 531.85}, "mean_energy_eV": {"r²SCAN, whole hole": 539.03, "r²SCAN, half a hole": 539.49, "LAK, whole hole": 539.03}}, "absorption_with_the_defect": {"cross-section_in_Mb_at_every_0.5_eV_from_528_eV": {"r²SCAN, whole hole": "0.00 0.00 0.00 0.00 0.00 0.00 0.00 0.00 0.00 0.01 0.05 0.15 0.31 0.44 0.57 0.79 0.89 0.83 0.89 1.08 1.17 1.15 1.17 1.28 1.29 1.10 0.86 0.75 0.70 0.56 0.42 0.35 0.31 0.30 0.34 0.36 0.35 0.35 0.38 0.37 0.33", "r²SCAN, half a hole": "0.00 0.00 0.00 0.00 0.00 0.00 0.00 0.00 0.01 0.02 0.07 0.15 0.24 0.31 0.43 0.53 0.53 0.55 0.64 0.76 0.87 0.97 1.02 1.14 1.36 1.45 1.31 1.37 1.46 1.15 0.77 0.56 0.43 0.39 0.42 0.43 0.42 0.45 0.46 0.43 0.43", "LAK, whole hole": "0.00 0.00 0.00 0.00 0.00 0.00 0.00 0.00 0.00 0.01 0.05 0.13 0.28 0.40 0.54 0.78 0.92 0.87 0.91 1.08 1.14 1.08 1.10 1.22 1.27 1.10 0.85 0.71 0.69 0.59 0.44 0.36 0.32 0.30 0.33 0.36 0.35 0.33 0.36 0.37 0.32"}, "peaks_in_eV_(and_Mb)": {"r²SCAN, whole hole": "535.9 (0.89), 539.7 (1.31), 547.2 (0.38)", "r²SCAN, half a hole": "540.4 (1.45), 541.9 (1.47)", "LAK, whole hole": "536.0 (0.92), 537.9 (1.14), 539.8 (1.27), 547.3 (0.37)"}, "edge_eV": {"r²SCAN, whole hole": 533.82, "r²SCAN, half a hole": 534.09, "LAK, whole hole": 533.91}, "mean_energy_eV": {"r²SCAN, whole hole": 539.78, "r²SCAN, half a hole": 540.65, "LAK, whole hole": 539.79}}, "change_from_the_perfect_film_eV": {"edge": {"r²SCAN, whole hole": 1.91, "r²SCAN, half a hole": 2.07, "LAK, whole hole": 2.06}, "mean energy": {"r²SCAN, whole hole": 0.75, "r²SCAN, half a hole": 1.16, "LAK, whole hole": 0.76}}, "run_times": ["r²SCAN ground state, with core levels and field gradients, in VASP, 2 runs (180 to 181 atoms): 546 to 622 s each on 16 vCPUs (AMD EPYC, Intel Xeon).", "r²SCAN single point with a core hole, and its absorption at that density, in VASP, 2 runs (180 to 181 atoms): 2,644 to 5,512 s each on 16 vCPUs (AMD EPYC).", "r²SCAN single point with half a core hole, and its absorption at that density, in VASP, 2 runs (180 to 181 atoms): 2,379 to 2,796 s each on 16 vCPUs (AMD EPYC).", "LAK single point with a core hole, and its absorption at that density, in VASP, 2 runs (180 to 181 atoms): 2,075 to 3,222 s each on 16 vCPUs (AMD EPYC).", "LAK ground state, with core levels and field gradients, in VASP, 2 runs (180 to 181 atoms): 851 to 1,047 s each on 16 vCPUs (AMD EPYC)."]}